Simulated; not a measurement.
{"formula": "Sn3W(PO4)6", "space_group": "R3", "property": "effective masses", "method": {"name": "r²SCAN without spin–orbit coupling or phonons, as the bare bands' conductivity masses, averaged over each edge's carriers at 300 K", "program": "The DFT code and BoltzTraP2 26.3.1"}, "notes": ["A carrier's mass is the harmonic mean over directions.", "The distance to the next band is the least at one k-point, among the states within 0.1 eV of the edge.", "A density-of-states mass gives the effective density of states at 300 K, and can lie under the conductivity mass where a band isn't parabolic.", "Spin–orbit coupling on its heavy atoms can change the masses markedly.", "Coordinates of k are in the reciprocal axes of the conventional cell.", "The remaining notes are on the crystal's structure and ground state.", "In a wide-gap oxide of Ti, V, Nb, Ta, Mo or W, the gap in r²SCAN is typically 0 to 15% below the measured edge of absorption, by our tests.", "With spin–orbit coupling a gap in r²SCAN is usually too narrow, so it needn't be nearer the real one than the gap without."], "caution": "Some of these results are doubtful; see the notes after them.", "values": {"electron_mass_mₑ": 19, "electron_masses_by_direction_mₑ": {"in the ab plane": 18, "along c": 22}, "electron_density_of_states_mass_mₑ": 16, "effective_density_of_conduction_states_at_300_K_per_cm3": 1.5e+21, "conduction_bottom_at": "zone-boundary point k = (0, 0.5, 1)", "distance_to_the_next_conduction_band_eV": 0.01, "hole_mass_mₑ": 9.4, "hole_masses_by_direction_mₑ": {"in the ab plane": 25, "along c": 4.2}, "hole_density_of_states_mass_mₑ": 14, "effective_density_of_valence_states_at_300_K_per_cm3": 1.2e+21, "valence_top_at": "near k = (0, 0, 0.44)", "distance_to_the_next_valence_band_eV": 0.0}, "structure": {"cell": {"a": 8.501, "c": 22.453}, "sites": [["Sn", "3a", 0, 0, 0], ["Sn", "3a", 0, 0, 0.2137], ["Sn", "3a", 0, 0, 0.5053], ["W", "3a", 0, 0, 0.7154], ["P", "9b", -0.0002, 0.2867, 0.6071], ["P", "9b", -0.0037, 0.7163, 0.109], ["O", "9b", -0.0048, 0.8177, 0.7645], ["O", "9b", 0.0059, 0.8085, 0.0507], ["O", "9b", 0.0722, 0.2209, 0.5569], ["O", "9b", 0.0875, 0.2263, 0.2647], ["O", "9b", 0.1878, 0.7441, 0.8271], ["O", "9b", 0.1775, 0.729, 0.1206], ["O", "9b", 0.128, 0.4875, 0.6158], ["O", "9b", 0.1526, 0.4826, 0.3321]], "relaxed_in": "r²SCAN", "starting_structure": "a calculated one from the Materials Project"}, "ground_state": {"method": "r²SCAN", "program": "dft", "energy_above_hull_meV_per_atom": 5, "magnetic_order": "none"}, "notes_on_the_results": {"notes": ["The conduction band comes within 0.02 eV of its bottom at a point near k = (0, 0, 0.44) too.", "The remaining notes are on the crystal's structure and ground state.", "The crystal's relaxation moved far from the starting structure."], "on_the_method": {"known_error": "We have no test on bands as narrow as its electrons' and holes', whose masses depend strongly on the functional, and whose real carriers often hop as small polarons."}}, "run_times": {"this_property": ["r²SCAN single point with band energies, 6 runs (34 atoms, 25 k-points): from 10 s (bands at 17 k-points) to 2.8 min (bands at 320 k-points) on 16 vCPUs, summing to 8.3 min.", "r²SCAN single point with band energies (34 atoms, 25 k-points, bands at 1 k-point): 46 s on 4 vCPUs (Intel Xeon).", "BoltzTraP2, band interpolation and Boltzmann transport (34 atoms, 11 bands, 400 irreducible k-points): 16 s on 4 vCPUs (AMD EPYC).", "Together these used 2.3 vCPU-hours."]}}